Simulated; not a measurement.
{"formula": "HgH2P4O12", "space_group": "P2_1/c", "property": "electric field gradients and quadrupole couplings", "method": {"name": "r²SCAN", "program": "dft", "known_error": "These runs use's own PAW data, which differ from the ground state's."}, "notes": ["The gradients are for atoms at rest. Vzz is the tensor's principal value of largest size. A coupling is the size of eQVzz/h, for the isotope's tabulated quadrupole moment Q (Stone, IAEA, INDC(NDS)-0833, 2021). A site's number counts its element's sites in the structure's order.", "Spin–orbit coupling is left out, which can move the gradients at and beside Hg. In our tests it moved some heavy elements' by next to nothing, and Bi's in Bi₂Se₃ by over half.", "We haven't compared a gradient at Hg with measurement, so the known error doesn't cover it.", "Our tests had no ²H. Where water or a CH₃, NH₃ or NH₄ group turns, a measured coupling is an average, and can be far smaller.", "The remaining notes are on the crystal's structure and ground state.", "The gap in r²SCAN is typically 20 to 30% too narrow, by our tests."], "structure": {"cell": {"a": 5.59, "b": 9.692, "c": 8.917, "beta": 91.5}, "sites": [["Hg", "2a", 0, 0, 0], ["H", "4e", 0.1882, 0.0484, 0.331], ["P", "4e", 0.2846, 0.7102, 0.8095], ["P", "4e", 0.3858, 0.2284, 0.4328], ["O", "4e", 0.1218, 0.6993, 0.3921], ["O", "4e", 0.1709, 0.1386, 0.3904], ["O", "4e", 0.1914, 0.5797, 0.7404], ["O", "4e", 0.3375, 0.1227, 0.9476], ["O", "4e", 0.4127, 0.6976, 0.1854], ["O", "4e", 0.4939, 0.1614, 0.5826]], "relaxed_in": "r²SCAN", "starting_structure": "a guess, made by putting other elements into another crystal's structure, and relaxing or resizing it with learned potentials"}, "values": {"sites": {"Hg": {"Vzz_1e21_V_per_m2": 19.8, "asymmetry": 0.34, "Vzz_axis": "towards a neighbouring O", "isotope": "201Hg", "quadrupole_coupling_size_MHz": 185, "highest_NQR_line_MHz": 94.4}, "H": {"Vzz_1e21_V_per_m2": 1.91, "asymmetry": 0.08, "isotope": "2H", "quadrupole_coupling_size_MHz": 0.132, "highest_NQR_line_MHz": 0.102}, "P1": {"Vzz_1e21_V_per_m2": -8.36, "asymmetry": 0.57}, "P2": {"Vzz_1e21_V_per_m2": -6.52, "asymmetry": 0.49}, "O1": {"Vzz_1e21_V_per_m2": 9.97, "asymmetry": 0.04, "isotope": "17O", "quadrupole_coupling_size_MHz": 6.17, "highest_NQR_line_MHz": 1.85}, "O2": {"Vzz_1e21_V_per_m2": 11.8, "asymmetry": 0.55, "isotope": "17O", "quadrupole_coupling_size_MHz": 7.33, "highest_NQR_line_MHz": 2.09}, "O3": {"Vzz_1e21_V_per_m2": 8.83, "asymmetry": 0.53, "isotope": "17O", "quadrupole_coupling_size_MHz": 5.47, "highest_NQR_line_MHz": 1.56}, "O4": {"Vzz_1e21_V_per_m2": 8.72, "asymmetry": 0.29, "isotope": "17O", "quadrupole_coupling_size_MHz": 5.4, "highest_NQR_line_MHz": 1.59}, "O5": {"Vzz_1e21_V_per_m2": 13.5, "asymmetry": 0.34, "isotope": "17O", "quadrupole_coupling_size_MHz": 8.37, "highest_NQR_line_MHz": 2.46}, "O6": {"Vzz_1e21_V_per_m2": 13.1, "asymmetry": 0.36, "isotope": "17O", "quadrupole_coupling_size_MHz": 8.09, "highest_NQR_line_MHz": 2.37}}}, "ground_state": {"method": "r²SCAN", "program": "dft", "energy_above_hull_meV_per_atom": 4, "magnetic_order": "none"}, "run_times": {"this_property": ["r²SCAN single point with electric field gradients (38 atoms, 84 k-points): 64 s on 4 vCPUs (Intel Xeon)."]}}